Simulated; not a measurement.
{"material": "A free film of polar orthorhombic (Pca2₁) ZrO2 with (100) faces, 6 layers of cations thick, in a 1×2 cell, at its crystal's own lattice, bare, doped with 1 × (2 Y for Zr and 1 O vacancy) in the cell", "series": ["A free film of ZrO2, 6 layers of cations thick, with 4 in each, at its crystal's own lattice, doped with 1 × (2 Y for Zr and 1 O vacancy) in the cell. What changes is the phase and its face.", "A free film of a compound in the phase polar orthorhombic (Pca2₁) with (100) faces, 6 layers of cations thick, in a 1×2 cell, at its crystal's own lattice, bare, doped with 1 × (2 Y for the host's cation and 1 O vacancy) in the cell. What changes is the compound.", "A free film of polar orthorhombic (Pca2₁) ZrO2 with (100) faces, 6 layers of cations thick, in a 1×2 cell, at its crystal's own lattice, bare, doped with 1 × (a dopant's neutral group) in the cell. What changes is the dopant."], "method": "Plane-wave PAW DFT in VASP 6.6.1, with static nuclei and a 600 eV cutoff, on a neutral periodic film of Zr22Y2O47 with 14 Å of vacuum and a dipole correction. It was cut from the crystal's r²SCAN+rVV10 structure (indexed on a cell of 5.273, 5.062 and 5.085 Å at 90.0°, 90.0° and 90.0°), with a face of 5.062 × 10.169 Å at 90.0°. Energies are on a 2×1 k-mesh that is shifted off Γ. Levels are on a 2×1 one with Γ, which can miss a band's edge, and so are HSE06's energies, as differences from r²SCAN+rVV10's. One-shot HSE06 is HSE06's energy and levels on r²SCAN+rVV10's orbitals, without self-consistency. There is no vibrational energy, substrate or electrode. The cell has 24 cation sites, 4 in each layer, so the dopants aren't dilute. At each depth the learned potential PET-MAD, with an electrostatic term of ours, searched their sites and surroundings, from the undoped film's r²SCAN+rVV10 structure. The dopants stay in the named layers of cations, or for an anion beside them, and anything that only balances their charge may lie about a layer further. The middle is only 2 layers under a face's, so it isn't the bulk. It is both central layers, which dopants may share, so the sign of the vacuum's step there can depend on which the search took. r²SCAN+rVV10 relaxed the lowest few, with every atom free and steps from PET-MAD, and the other functionals' values are single points on the lowest that keeps the phase, or failing that the lowest. For the solution energy the undoped film takes up 2 cations of bixbyite Y2O3 and gives off 2 cations of monoclinic ZrO2. By our own mark, a doped film keeps its phase if the bonds of the half of its cations that lie furthest from the dopants are, as vectors, within 0.16 Å of the undoped film's on average.", "known_errors": ["r²SCAN+rVV10's segregation energies, against 4 estimated from annealed surfaces (Y in ZrO2 and Al2O3, Ca in MgO and Mg in Al2O3): 143% off on average (our mark is 50%), and 3 are too large in size; 4 of 4 have the right sign. This missed our marks. Their trends across dopants, and the solution energies, are unchecked.", "The crystals' ionisation energies in HSE06, one-shot or self-consistent, against 9 from photoemission on oxides and GaN: 7% off on average (our mark is 10%), and 3 are too large in size; the changes between them are 71% off (mark 50%), and 24 of 27 go the right way. This missed our marks.", "A search with twice the effort, from another seed, found a lower form, by over 0.05 eV a cell, in 3 of 35 of the dopants' depths that keep their phase. The largest gain was 1.05 eV a cell, or 70% of their mean solution energy.", "In PBEsol, Quantum ESPRESSO's energies for each area differ from VASP's by 1.1% on average, in 82 of our bare films.", "On average over the 319 of our bare ZrO2 films that had both, one-shot HSE06 differs from self-consistent HSE06 by 0.2% in the energy for each area, +0.05 eV (+0.6%) in the ionisation energy and +0.12 eV (+2.4%) in the gap.", "A dopant's own empty level may be further off. One-shot gaps are wider than self-consistent ones by 10% in TiO2, 32% in CeO2, and within 5% of them in our other compounds that had both.", "A doped film often has several nearly tied forms, and which is lowest can change the vacuum's step by 1 eV, or as much as its whole size."], "doubts": ["Some of these results are doubtful; see the notes after them."], "thickness_at_the_crystal's_density_nm": 1.58, "segregation_energy_eV_per_Y": {"about": "The film's energy with the dopants there, over that with them in its middle.", "in the top layer": {"r²SCAN+rVV10": -0.443, "r²SCAN": -0.379, "PBEsol": -0.378, "LDA": -0.481, "one-shot HSE06": -0.345, "methods_agree_on_the_sign": "yes"}, "in the second layer": {"r²SCAN+rVV10": -0.466, "r²SCAN": -0.479, "PBEsol": -0.52, "LDA": -0.494, "one-shot HSE06": -0.542, "methods_agree_on_the_sign": "yes"}}, "about_the_edges": "Against the vacuum beside each face. The film's own edges are its last filled and first empty levels, wherever in the film they lie.", "the_undoped_film's_own_edges_eV": {"r²SCAN+rVV10": {"top": {"ionisation_energy": 7.57, "electron_affinity": 3.57}, "bottom": {"ionisation_energy": 7.57, "electron_affinity": 3.57}, "gap": 4.01}, "one-shot HSE06": {"top": {"ionisation_energy": 8.34, "electron_affinity": 3.12}, "bottom": {"ionisation_energy": 8.34, "electron_affinity": 3.12}, "gap": 5.21}}, "about_the_sites": "Coordinations are Hoppe's effective ones, with their weighted bond lengths, and charges are Bader's. A vacancy's place is the undoped film's O site that is left over when the others are paired with the doped film's anions. Those often move so that two or more sites share the vacancy, and another of them, a few Å away, could then as well have been given.", "with_the_dopants": {"in the top layer": {"search": "PET-MAD relaxed 807 starts, of which 159 left the phase, and r²SCAN+rVV10 relaxed 5. Of PET-MAD's starts, 11 came from the forms that like dopants or hosts take. DFT was given 1 of its starts since a like film or a separate search had ended in that form. The others ended -0.25 (out of the phase), +0.05, +0.06 and +0.07 eV from this one.", "r²SCAN+rVV10_change_in_the_bonds_far_from_them_A": 0.02, "that_change_in_each_layer_from_the_top_A": [0.78, 0.38, 0.13, 0.04, 0.02, 0.01], "solution_energy_eV_per_Y": {"r²SCAN+rVV10": 0.211, "r²SCAN": 0.279, "PBEsol": 0.153, "LDA": -0.014, "one-shot HSE06": 0.265, "methods_agree_on_the_sign": "too close to tell"}, "change_from_the_undoped_film_in_the_top's_vacuum_over_the_bottom's_eV": {"r²SCAN+rVV10": -1.1, "r²SCAN": -1.11, "PBEsol": -1.06, "LDA": -1.05}, "the_film's_own_edges_eV": {"r²SCAN+rVV10": {"top": {"ionisation_energy": 6.49, "electron_affinity": 2.47}, "bottom": {"ionisation_energy": 7.58, "electron_affinity": 3.57}, "gap": 4.01}, "one-shot HSE06": {"top": {"ionisation_energy": 7.25, "electron_affinity": 2.03}, "bottom": {"ionisation_energy": 8.35, "electron_affinity": 3.12}, "gap": 5.22}}, "r²SCAN+rVV10_sites": [{"what": "Y", "depth_under_the_top_layer_A": -0.24, "coordination": 4.2, "bond_A": 2.197, "bader_charge_e": 2.19}, {"what": "Y", "depth_under_the_top_layer_A": -0.06, "distances_to_those_before_A": [3.81], "coordination": 4.9, "bond_A": 2.201, "bader_charge_e": 2.21}, {"what": "O vacancy", "depth_under_the_top_layer_A": -1.08, "distances_to_those_before_A": [2.55, 2.42]}]}, "in the second layer": {"search": "PET-MAD relaxed 809 starts, of which 189 left the phase, and r²SCAN+rVV10 relaxed 5. Of PET-MAD's starts, 13 came from the forms that like dopants or hosts take. The others ended +0.53 (out of the phase), +0.66, +0.81 and +0.87 eV from this one.", "r²SCAN+rVV10_change_in_the_bonds_far_from_them_A": 0.02, "that_change_in_each_layer_from_the_top_A": [0.99, 0.52, 0.09, 0.03, 0.01, 0.01], "solution_energy_eV_per_Y": {"r²SCAN+rVV10": 0.188, "r²SCAN": 0.179, "PBEsol": 0.011, "LDA": -0.028, "one-shot HSE06": 0.068, "methods_agree_on_the_sign": "too close to tell"}, "change_from_the_undoped_film_in_the_top's_vacuum_over_the_bottom's_eV": {"r²SCAN+rVV10": -0.06, "r²SCAN": -0.05, "PBEsol": -0.05, "LDA": -0.04}, "the_film's_own_edges_eV": {"r²SCAN+rVV10": {"top": {"ionisation_energy": 7.53, "electron_affinity": 3.52}, "bottom": {"ionisation_energy": 7.58, "electron_affinity": 3.57}, "gap": 4.01}, "one-shot HSE06": {"top": {"ionisation_energy": 8.29, "electron_affinity": 3.07}, "bottom": {"ionisation_energy": 8.35, "electron_affinity": 3.13}, "gap": 5.22}}, "r²SCAN+rVV10_sites": [{"what": "Y", "depth_under_the_top_layer_A": 2.39, "coordination": 6.5, "bond_A": 2.3, "bader_charge_e": 2.28}, {"what": "Y", "depth_under_the_top_layer_A": 2.61, "distances_to_those_before_A": [4.8], "coordination": 5.5, "bond_A": 2.268, "bader_charge_e": 2.23}, {"what": "O vacancy", "depth_under_the_top_layer_A": 1.08, "distances_to_those_before_A": [4.22, 2.45]}]}, "in the middle": {"search": "PET-MAD relaxed 889 starts, of which 503 left the phase, and r²SCAN+rVV10 relaxed 4. Of PET-MAD's starts, 14 came from the forms that like dopants or hosts take. The others ended -0.31 (out of the phase), -0.31 (out of the phase) and -0.15 (out of the phase) eV from this one.", "r²SCAN+rVV10_change_in_the_bonds_far_from_them_A": 0.12, "that_change_in_each_layer_from_the_top_A": [0.02, 0.03, 0.12, 0.37, 0.42, 0.35], "solution_energy_eV_per_Y": {"r²SCAN+rVV10": 0.654, "r²SCAN": 0.658, "PBEsol": 0.531, "LDA": 0.467, "one-shot HSE06": 0.611, "methods_agree_on_the_sign": "yes"}, "change_from_the_undoped_film_in_the_top's_vacuum_over_the_bottom's_eV": {"r²SCAN+rVV10": 0.33, "r²SCAN": 0.33, "PBEsol": 0.3, "LDA": 0.3}, "the_film's_own_edges_eV": {"r²SCAN+rVV10": {"top": {"ionisation_energy": 7.58, "electron_affinity": 3.88}, "bottom": {"ionisation_energy": 7.25, "electron_affinity": 3.54}, "gap": 3.7}, "one-shot HSE06": {"top": {"ionisation_energy": 8.35, "electron_affinity": 3.44}, "bottom": {"ionisation_energy": 8.01, "electron_affinity": 3.1}, "gap": 4.91}}, "r²SCAN+rVV10_sites": [{"what": "Y", "depth_under_the_top_layer_A": 7.89, "coordination": 6.4, "bond_A": 2.242, "bader_charge_e": 2.22}, {"what": "Y", "depth_under_the_top_layer_A": 7.9, "distances_to_those_before_A": [3.72], "coordination": 5.5, "bond_A": 2.222, "bader_charge_e": 2.2}, {"what": "O vacancy", "depth_under_the_top_layer_A": 9.11, "distances_to_those_before_A": [2.39, 2.1]}]}}, "r²SCAN+rVV10_structure_with_the_dopants_in_the_second_layer": {"cell_A": [[5.062, 0.0, 0.0], [0.0, 10.169, 0.0], [0.0, 0.0, 29.5]], "fractional_positions": {"O": "0.4086 0.0751 0.7634; 0.8695 0.2807 0.7624; 0.3472 0.7518 0.7587; 0.3482 0.4211 0.7481; 0.8672 0.5752 0.7154; 0.0410 0.0488 0.7026; 0.4789 0.2502 0.6809; 0.1452 0.7620 0.6720; 0.5564 0.9315 0.6709; 0.9888 0.3116 0.6705; 0.4670 0.5199 0.6677; 0.1026 0.0411 0.6059; 0.0764 0.5251 0.6040; 0.5635 0.2430 0.5905; 0.5369 0.7433 0.5882; 0.5463 0.4888 0.5791; 0.5586 0.9914 0.5785; 0.0399 0.7741 0.5740; 0.0807 0.2837 0.5697; 0.9745 0.0306 0.5158; 0.9611 0.5350 0.5152; 0.4967 0.2409 0.5013; 0.4777 0.7402 0.5010; 0.4898 0.4896 0.4903; 0.4985 0.9896 0.4893; 0.9744 0.2812 0.4789; 0.9636 0.7825 0.4781; 0.0758 0.5301 0.4251; 0.0783 0.0307 0.4249; 0.5563 0.2381 0.4129; 0.5537 0.7382 0.4127; 0.5498 0.4874 0.3990; 0.5495 0.9871 0.3985; 0.0776 0.2780 0.3883; 0.0763 0.7782 0.3882; 0.9819 0.5211 0.3340; 0.9833 0.0205 0.3338; 0.5052 0.2372 0.3250; 0.5026 0.7372 0.3249; 0.5055 0.4861 0.3051; 0.5065 0.9860 0.3047; 0.9880 0.2643 0.2984; 0.9857 0.7646 0.2981; 0.0247 0.4973 0.2419; 0.0256 0.9977 0.2416; 0.5176 0.2346 0.2366; 0.5160 0.7340 0.2366", "Zr": "0.1964 0.2164 0.7341; 0.3223 0.9236 0.7262; 0.2499 0.6033 0.7211; 0.7074 0.3903 0.7163; 0.3010 0.3673 0.6241; 0.2927 0.8750 0.6191; 0.2834 0.6100 0.5467; 0.2916 0.1191 0.5460; 0.7592 0.3631 0.5376; 0.7498 0.8628 0.5343; 0.7659 0.1141 0.4563; 0.7587 0.6117 0.4561; 0.2899 0.3615 0.4465; 0.2871 0.8616 0.4462; 0.2833 0.6129 0.3656; 0.2843 0.1128 0.3653; 0.7638 0.3613 0.3570; 0.7621 0.8613 0.3567; 0.7655 0.6153 0.2731; 0.7669 0.1154 0.2730; 0.2800 0.3603 0.2683; 0.2792 0.8601 0.2682", "Y": "0.7663 0.1146 0.6434; 0.7982 0.6429 0.6359"}}, "notes_on_the_results": {"doubts": ["The film with the dopants in the top layer is only metastable. Another, in which the bonds far from them change by 0.29 Å, lies 0.25 eV a cell lower in r²SCAN+rVV10. No barrier towards the lower film was calculated, so this one may only rest on a shoulder on the way there.", "PET-MAD hasn't shown that the film with the dopants in the second layer returns to its phase with the host's own atoms put back, so its values may include a lasting rearrangement of the host.", "The film with the dopants in the middle is only metastable. Another, in which the bonds far from them change by 0.25 Å, lies 0.31 eV a cell lower in r²SCAN+rVV10. No barrier towards the lower film was calculated, so this one may only rest on a shoulder on the way there.", "With the dopants in the middle, the bonds of a face's layer change by 0.35 Å, though the film passes our mark, so the values that count from it include that rearrangement.", "The undoped film may have such a lower form too, whether or not its own record has found one, so this doesn't show that the dopants cause it."]}, "run_times": ["a crystal's r²SCAN+rVV10 relaxation in VASP, with steps from PET-MAD, 10 runs (12 to 24 atoms): 274 to 1,537 s each on 16 vCPUs (AMD EPYC, Intel Xeon).", "a search of the faces with the learned potential PET-MAD, 4 runs (36 to 72 atoms): 157 to 364 s each on 16 vCPUs (AMD EPYC, Intel Xeon).", "a film's r²SCAN+rVV10 relaxation in VASP, with steps from PET-MAD, 18 runs (36 to 72 atoms): 485 to 1,897 s each on 16 vCPUs (AMD EPYC, Intel Xeon).", "a crystal's r²SCAN+rVV10 relaxation in VASP, with steps from PET-MAD, 2 runs (12 atoms): 330 to 446 s each on 8 vCPUs (Intel Xeon).", "a search of the dopants' sites with the learned potential PET-MAD, 12 runs (71 atoms): 234 to 668 s each on 32 vCPUs (AMD EPYC, Intel Xeon).", "a search of the dopants' sites with the learned potential PET-MAD, 8 runs (71 atoms): 25 to 111 s each on 8 vCPUs (AMD EPYC, Intel Xeon).", "a film's single points in VASP, in r²SCAN+rVV10, r²SCAN, PBEsol and the LDA, with Bader's charges by critic2, 4 runs (71 to 72 atoms): 1,636 to 1,855 s each on 16 vCPUs (AMD EPYC, Intel Xeon).", "a film's one-shot HSE06 single point in VASP, after one in r²SCAN+rVV10, 4 runs (71 to 72 atoms): 906 to 1,255 s each on 16 vCPUs (AMD EPYC, Intel Xeon).", "a crystal's single points in VASP, in r²SCAN+rVV10, r²SCAN, PBEsol and the LDA, with Bader's charges by critic2 (24 atoms): 497 s on 8 vCPUs (AMD EPYC).", "a crystal's one-shot HSE06 single point in VASP, after one in r²SCAN+rVV10, 2 runs (24 to 40 atoms): 267 to 751 s each on 16 vCPUs (AMD EPYC).", "a crystal's r²SCAN+rVV10 relaxation in VASP, with steps from PET-MAD (40 atoms): 1,171 s on 32 vCPUs (AMD EPYC).", "a crystal's single points in VASP, in r²SCAN+rVV10, r²SCAN, PBEsol and the LDA, with Bader's charges by critic2 (40 atoms): 1,337 s on 32 vCPUs (AMD EPYC).", "a crystal's single points in VASP, in r²SCAN+rVV10, r²SCAN, PBEsol and the LDA, with Bader's charges by critic2 (12 atoms): 179 s on 16 vCPUs (AMD EPYC).", "a crystal's one-shot HSE06 single point in VASP, after one in r²SCAN+rVV10 (12 atoms): 197 s on 8 vCPUs (AMD EPYC)."]}